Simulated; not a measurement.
{"formula": "RbBa2OsO6", "space_group": "P2_1/c", "property": "plasma frequency and Fermi velocity", "method": {"name": "r²SCAN", "program": "The DFT code and BoltzTraP2 26.3.1", "known_error": "In our tests on 28 metals, its plasma frequencies missed the measured ones by 13% in the median and were mostly too high, most of all in the magnets Fe and FeSn, at 1.7 and 2.6 times the measured."}, "notes": ["BoltzTraP2 interpolated the bands from 456 irreducible k-points. The sums over the Fermi surface are at 300 K, without spin–orbit coupling. The plasma frequency is Drude's, unscreened. All electrons are taken to have one mean free path λ, which isn't calculated. Correlations that make electrons heavier are left out.", "These are the figures of the magnetic order that is given, and can change much with that order.", "The remaining notes are on the crystal's structure and ground state.", "Without a U, r²SCAN can turn an insulating oxide or halide with moments into a metal.", "The magnetic orders were compared without spin–orbit coupling, which is strong on Os, and can change which is lowest.", "r²SCAN can give a metal moments that are too large, or that the real one lacks, and can choose the wrong order."], "caution": "Some of these results are doubtful; see the notes after them.", "values": {"plasma_frequency_eV": 0.58, "rms_fermi_velocity_1e5_m_per_s": 1.1, "resistivity_times_mean_free_path_1e-16_ohm_m2": 174, "lowest_plasma_frequency_eV": 0.54, "highest_plasma_frequency_eV": 0.62, "resistivity_times_mean_free_path_along_best_axis_1e-16_ohm_m2": 161, "resistivity_times_mean_free_path_along_worst_axis_1e-16_ohm_m2": 197, "spin_polarisation_of_current_percent": 100}, "structure": {"cell": {"a": 5.988, "b": 6.521, "c": 10.59, "beta": 124.01}, "sites": [["Rb", "2a", 0, 0, 0], ["Ba", "4e", 0.2295, 0.0547, 0.7441], ["Os", "2d", 0.5, 0, 0.5], ["O", "4e", 0.2086, 0.1517, 0.466], ["O", "4e", 0.2786, 0.7393, 0.923], ["O", "4e", 0.4036, 0.0659, 0.3003]], "relaxed_in": "r²SCAN", "starting_structure": "a calculated one from the Alexandria database"}, "ground_state": {"method": "r²SCAN", "program": "dft", "energy_above_hull_meV_per_atom": 37, "magnetic_order": "ferromagnetic", "kind_of_order_is_decided_in_this_method": false}, "notes_on_the_results": {"notes": ["The plasma frequency is 0.62 eV at 17° from the normal to the bc plane, 0.59 along b and 0.54 at 17° from c, with a root mean square of 0.58.", "The resistivity times λ is 161 × 10⁻¹⁶ Ω m² at 10° from the normal to the ab plane, 167 along b and 197 at 10° from a, with a harmonic mean of 174.", "The mean plasma frequency is 0.58 eV for the majority spin and 0.01 eV for the minority spin, which add in squares. In these sums the two spins have 0.18 and 0.00 states per eV and atom. With one relaxation time, the current's spin polarisation is 100%, in favour of the majority spin.", "In this method it has few carriers, whose number rests on a slight overlap of the bands, so these figures are only rough.", "The remaining notes are on the crystal's structure and ground state.", "The magnetic order is undecided, since the lowest states are too close to rank with confidence."]}, "run_times": {"this_property": ["r²SCAN single point with band energies, 5 runs (20 atoms, 288 k-points, spin-polarised): from 2.0 min (bands at 74 k-points) to 4.9 min (bands at 320 k-points) on 16 vCPUs (Intel Xeon), summing to 15 min.", "BoltzTraP2, band interpolation and Boltzmann transport, 3 runs (20 atoms, 8 bands): from 3 s (74 irreducible k-points) to 3 s (456 irreducible k-points) on 4 vCPUs (AMD EPYC), summing to 9 s.", "Together these used 4.0 vCPU-hours."]}}